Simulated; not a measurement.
{"material": "A free film of monoclinic (P2₁/c) ZrO2 with (-111) faces, 5 layers of cations thick, at its crystal's own lattice, with 3 × (H2O taken up) on each face of the cell", "series": ["A free film of monoclinic (P2₁/c) ZrO2 with (-111) faces, 5 layers of cations thick, at its crystal's own lattice, with both faces ended alike. What changes is the ending.", "A free film of a compound in the phase monoclinic (P2₁/c) with (-111) faces, 5 layers of cations thick, at its crystal's own lattice, with 3 × (H2O taken up) on each face of the cell. What changes is the compound.", "A free film of monoclinic (P2₁/c) ZrO2 with (-111) faces, 5 layers of cations thick, at its crystal's own lattice, with n × (H2O taken up) on each face of the cell. What changes is the number n.", "A free film of ZrO2 with faces that come from the fluorite cube's {111}, 5 layers of cations thick, at its crystal's own lattice, with 3 × (H2O taken up) on each face of the cell. What changes is the phase and its face."], "method": "Plane-wave PAW DFT in VASP 6.6.1, with static nuclei and a 600 eV cutoff, on a neutral periodic film of Zr20O46H12 with 14 Å of vacuum and a dipole correction. It was cut from the crystal's r²SCAN+rVV10 structure (indexed on a cell of 5.130, 5.234 and 5.291 Å at 90.0°, 99.1° and 90.0°), with a face of 6.760 × 7.328 Å at 63.6°. Energies are on a 1×2 k-mesh that is shifted off Γ. Levels are on a 2×2 one with Γ, which can miss a band's edge, and so are HSE06's energies, as differences from r²SCAN+rVV10's. One-shot HSE06 is HSE06's energy and levels on r²SCAN+rVV10's orbitals, without self-consistency. There is no vibrational energy, substrate or electrode. The learned potential PET-MAD, with an electrostatic term of ours, relaxed 679 arrangements of a face on 1 cut of the crystal, with the inside held, and then 48 whole films. With its steps, r²SCAN+rVV10 relaxed 3 structures, and this is the lowest that keeps the phase. The others ended +0.02 and +0.03 eV from it. No larger cell was searched, and no other phase unless the film fell into it. Every atom was free, with no symmetry. The other functionals' values are single points on that structure and on its crystal's. By our own marks, a film keeps its phase if at most a twentieth of its middle layers' bonds break, as few are new, and as vectors they lie within 0.42 Å of the crystal's on average. A bond that moves by over 1.2 Å counts as broken.", "known_errors": ["r²SCAN+rVV10's adsorption energies of water, with no vibrations, against 10 heats measured on oxides' powders: 39% off on average (our mark is 25%), and 10 are too large in size; the changes between them are 59% off (mark 50%), and 26 of 33 go the right way. This missed our marks.", "r²SCAN+rVV10's adsorption energies of water and ammonia, with no vibrations, against 6 from thermal desorption off single faces of TiO2 and MgO: 24% off on average (our mark is 25%), and 5 are too large in size; the changes between them are 40% off (mark 50%), and 6 of 6 go the right way. This met our marks.", "r²SCAN+rVV10's surface energies with water, against 7 measured on powders: 62% off on average (our mark is 25%), and 0 are too large in size; the changes between them are 92% off (mark 50%), and 13 of 17 go the right way. This missed our marks.", "The crystals' ionisation energies in HSE06, one-shot or self-consistent, against 9 from photoemission on oxides and GaN: 7% off on average (our mark is 10%), and 3 are too large in size; the changes between them are 71% off (mark 50%), and 24 of 27 go the right way. This missed our marks.", "A search with twice the effort, from another seed, found a lower form, by over 0.02 J/m², in 3 of 34 films with an ending or moved ions that keep their phase. The largest gain was 0.09 J/m², or 8% of their mean surface energy.", "The records give the forms so found, but a film with no such start may have missed as much.", "With hydrogen on the faces, the levels depend on which of several nearly tied arrangements is lowest. In 33 of our first 94 watered films with several forms, those within 0.1 eV of each other differed by over 0.5 eV in the vacuum's step, and by up to 1.9 eV, or 30% of an ionisation energy.", "In PBEsol, Quantum ESPRESSO's energies for each area differ from VASP's by 1.1% on average, in 82 of our bare films.", "On average over the 319 of our bare ZrO2 films that had both, one-shot HSE06 differs from self-consistent HSE06 by 0.2% in the energy for each area, +0.05 eV (+0.6%) in the ionisation energy and +0.12 eV (+2.4%) in the gap."], "thickness_at_the_crystal's_density_nm": 1.58, "r²SCAN+rVV10_phase": "Of the 50 bonds that its middle has as cut, it has broken 0, and it has made 0 new. As vectors they lie 0.02 Å from the crystal's. The coordination there is 6.7. So it keeps its phase.", "energies": {"about": "The film's energy over that of its crystal and the gases, for the area of its two faces, so it's their mean. The cell takes up 6 H2O, as free molecules at 0 K.", "surface_energy_J_per_m2": {"r²SCAN+rVV10": -0.075, "r²SCAN": -0.14, "PBEsol": -0.19, "LDA": -0.382, "one-shot HSE06": -0.063}, "the_compound's_usual_phase": "monoclinic (P2₁/c)", "the_film's_energy_over_that_phase's_crystal_and_the_gases_meV_per_cation": {"r²SCAN+rVV10": -20.7, "r²SCAN": -38.8, "PBEsol": -52.7, "LDA": -105.7, "one-shot HSE06": -17.5}, "coverage": "6.76 × (H2O taken up) per nm²", "energy_of_the_change_from_the_bare_film_eV": {"for": "each (H2O taken up)", "r²SCAN+rVV10": -1.327, "r²SCAN": -1.182, "PBEsol": -1.175, "LDA": -1.547, "one-shot HSE06": -1.022, "methods_agree_on_the_sign": "yes"}}, "r²SCAN+rVV10_stress": {"about": "The film's stress beyond its crystal's, as the mean of its two faces. It's positive where a face would shrink, and x is along the cell's first axis.", "surface_stress_N_per_m": {"xx": 1.11, "yy": 1.14, "xy": 0.02}}, "levels_eV": {"the_top's_vacuum_over_the_bottom's": {"r²SCAN+rVV10": 0.0, "r²SCAN": 0.0, "PBEsol": 0.0, "LDA": 0.0}, "about_the_edges": "Against the vacuum beside each face. The film's own edges are its last filled and first empty levels, wherever in the film they lie. The crystal's edges are those of the bulk, placed by the mean potential at the middle layers' cations, so they leave out surface states and confinement.", "the_film's_own_edges": {"r²SCAN+rVV10": {"top": {"ionisation_energy": 6.23, "electron_affinity": 1.99}, "bottom": {"ionisation_energy": 6.24, "electron_affinity": 2.0}, "gap": 4.24}, "one-shot HSE06": {"top": {"ionisation_energy": 6.96, "electron_affinity": 1.55}, "bottom": {"ionisation_energy": 6.97, "electron_affinity": 1.56}, "gap": 5.41}}, "the_crystal's_edges": {"r²SCAN+rVV10": {"top": {"ionisation_energy": 6.21, "electron_affinity": 2.07}, "bottom": {"ionisation_energy": 6.22, "electron_affinity": 2.07}, "gap": 4.15}, "one-shot HSE06": {"top": {"ionisation_energy": 6.94, "electron_affinity": 1.63}, "bottom": {"ionisation_energy": 6.95, "electron_affinity": 1.64}, "gap": 5.31}}, "change_in_the_crystal's_ionisation_energy_from_the_bare_film_as_the_faces'_mean": {"r²SCAN+rVV10": -0.95, "one-shot HSE06": -0.95, "methods_agree_on_the_sign": "yes"}}, "r²SCAN+rVV10_structure": {"about": "Coordinations are Hoppe's effective ones, with their weighted bond lengths. An anion's charge is Bader's, with its hydrogens'. A face's anions are those down to 1.2 Å under its outer layer of cations.", "space_group_within_0.05_A": "P-1", "its_cut_leaves_two_like_faces": true, "the_crystal": {"coordination": 6.7, "bond_A": 2.143, "bader_charge_e": 2.68, "anions": ["4 O on 3 cations at 2.10 Å, -1.31 e", "4 O on 4 cations at 2.21 Å, -1.36 e"]}, "layers_of_cations_from_the_top": {"coordination": [6.7, 6.7, 6.7, 6.7, 6.7], "bond_A": [2.152, 2.142, 2.142, 2.142, 2.152], "bader_charge_e": [2.68, 2.68, 2.68, 2.68, 2.68]}, "spacings_between_them_A": [3.157, 3.167, 3.167, 3.156], "their_changes_from_the_crystal's_percent": [-0.1, 0.2, 0.2, -0.1], "each_face's_anions_and_any_foreign_ones_inside": {"top": ["4 O on 3 cations at 2.13 Å, -1.32 e", "2 O on 4 cations at 2.19 Å, -1.36 e", "1 OH on 1 cation at 2.21 Å, -0.71 e", "1 OH on 2 cations at 2.21 Å, -0.71 e", "2 OH2 on 1 cation at 2.32 Å, -0.00 e"], "bottom": ["4 O on 3 cations at 2.13 Å, -1.32 e", "2 O on 4 cations at 2.19 Å, -1.36 e", "1 OH on 1 cation at 2.21 Å, -0.71 e", "1 OH on 2 cations at 2.21 Å, -0.71 e", "2 OH2 on 1 cation at 2.32 Å, -0.00 e"]}, "cell_A": [[6.76, 0.0, 0.0], [3.255, 6.566, 0.0], [0.0, 0.0, 32.0]], "fractional_positions": {"H": "0.2996 0.2506 0.7812; 0.5269 0.7260 0.7800; 0.4321 0.0154 0.7742; 0.1927 0.7744 0.7702; 0.9356 0.8931 0.7690; 0.7712 0.3062 0.7617; 0.9454 0.5889 0.2382; 0.7814 0.0016 0.2310; 0.5243 0.1201 0.2298; 0.2848 0.8792 0.2257; 0.1904 0.1686 0.2199; 0.4173 0.6440 0.2188", "O": "0.4491 0.1463 0.7771; 0.0541 0.7551 0.7692; 0.4064 0.8164 0.7628; 0.8007 0.2087 0.7397; 0.1440 0.3560 0.7215; 0.7043 0.8766 0.7139; 0.3977 0.5219 0.7073; 0.1209 0.8989 0.6923; 0.7926 0.5400 0.6762; 0.3536 0.0714 0.6696; 0.7108 0.1938 0.6597; 0.0919 0.6030 0.6382; 0.4515 0.7222 0.6263; 0.0110 0.2437 0.6194; 0.6929 0.8923 0.6048; 0.4152 0.2683 0.5925; 0.0980 0.9151 0.5780; 0.6573 0.4386 0.5720; 0.0160 0.5602 0.5601; 0.3978 0.9659 0.5387; 0.7544 0.0897 0.5271; 0.3147 0.6121 0.5210; 0.9969 0.2599 0.5066; 0.7199 0.6350 0.4934; 0.4023 0.2828 0.4790; 0.9624 0.8051 0.4729; 0.3187 0.9292 0.4613; 0.7010 0.3345 0.4398; 0.0595 0.4562 0.4279; 0.6187 0.9796 0.4220; 0.3014 0.6265 0.4075; 0.0238 0.0025 0.3951; 0.7057 0.6510 0.3806; 0.2653 0.1725 0.3737; 0.6249 0.2919 0.3617; 0.0062 0.7007 0.3403; 0.3634 0.8232 0.3303; 0.9243 0.3547 0.3237; 0.5962 0.9957 0.3077; 0.3192 0.3727 0.2927; 0.0127 0.0181 0.2861; 0.5729 0.5386 0.2784; 0.9160 0.6862 0.2603; 0.3107 0.0779 0.2372; 0.6629 0.1396 0.2308; 0.2677 0.7483 0.2229", "Zr": "0.5045 0.2106 0.7084; 0.0291 0.6604 0.7009; 0.4752 0.7613 0.6951; 0.0006 0.2085 0.6859; 0.8115 0.5822 0.6097; 0.3376 0.0283 0.6010; 0.7703 0.1314 0.5967; 0.2963 0.5789 0.5884; 0.1150 0.9493 0.5108; 0.6409 0.3967 0.5025; 0.0762 0.4981 0.4975; 0.6015 0.9457 0.4892; 0.4207 0.3159 0.4115; 0.9463 0.7633 0.4032; 0.3789 0.8665 0.3989; 0.9054 0.3126 0.3903; 0.7163 0.6859 0.3140; 0.2420 0.1332 0.3048; 0.6880 0.2343 0.2990; 0.2122 0.6841 0.2916"}}, "run_times": ["a crystal's r²SCAN+rVV10 relaxation in VASP, with steps from PET-MAD (12 atoms): 274 s on 16 vCPUs (AMD EPYC).", "a search of the faces with the learned potential PET-MAD, 5 runs (60 to 78 atoms): 151 to 602 s each on 16 vCPUs (AMD EPYC, Intel Xeon).", "a film's r²SCAN+rVV10 relaxation in VASP, with steps from PET-MAD, 4 runs (60 to 78 atoms): 602 to 1,724 s each on 16 vCPUs (AMD EPYC, Intel Xeon).", "relaxations with the learned potential PET-MAD, 2 runs (60 to 78 atoms): 46 to 57 s each on 8 vCPUs (AMD EPYC, Intel Xeon).", "a film's single points in VASP, in r²SCAN+rVV10, r²SCAN, PBEsol and the LDA, with Bader's charges by critic2, 2 runs (60 to 78 atoms): 1,135 to 1,911 s each on 16 vCPUs (AMD EPYC).", "a film's one-shot HSE06 single point in VASP, after one in r²SCAN+rVV10 (78 atoms): 1,417 s on 32 vCPUs (AMD EPYC).", "a crystal's single points in VASP, in r²SCAN+rVV10, r²SCAN, PBEsol and the LDA, with Bader's charges by critic2 (12 atoms): 253 s on 8 vCPUs (AMD EPYC).", "a crystal's one-shot HSE06 single point in VASP, after one in r²SCAN+rVV10, 2 runs (12 atoms): 197 to 276 s each on 8 vCPUs (AMD EPYC).", "a crystal's single points in VASP, in r²SCAN+rVV10, r²SCAN, PBEsol and the LDA, with Bader's charges by critic2 (12 atoms): 179 s on 16 vCPUs (AMD EPYC).", "a film's one-shot HSE06 single point in VASP, after one in r²SCAN+rVV10 (60 atoms): 1,290 s on 16 vCPUs (AMD EPYC).", "a molecule's r²SCAN+rVV10 relaxation in VASP, and its single points in the other functionals (3 atoms): 457 s on 16 vCPUs (AMD EPYC)."]}